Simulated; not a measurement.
{"material": "amorphous C₆₇Si₃₃ at 2.208 g/cm³", "nominal_atomic_percent": {"C": 67.0, "Si": 33.0}, "how_its_cells_were_made": "Learned potentials (NEPs) cooled 6 melts of about 100 atoms (starting temperature 3200 to 3900 K) at 28 to 480 K/ps, at the stated density. Of several coolings of each, the amorphous one of lowest energy was annealed by the learned potential PET-MAD. The amorphous ones were 4 from NEP89 and 1 from the NEP fitted to PBEsol. VASP, in r²SCAN+rVV10 without spin, then relaxed each glass's atoms at 0 K. Springs hindered gas molecules from forming while it was hot. The density is an input. So fast a quench leaves far more dangling bonds than a real film has, and the composition may really crystallise or unmix.", "remarks": ["Some of these results are doubtful; see the notes after them."], "cell": "Number 2 of 4. One cell's values scatter about the glass's.", "atoms_in_the_cell": {"C": 67, "Si": 33}, "structure": {"method": "A learned potential's quench, last relaxed in r²SCAN+rVV10 by our DFT code.", "cubic_cell_side_angstrom": 10.92, "positions_angstrom": {"C": [[8.34, 10.17, 6.55], [8.02, 5.51, 0.19], [2.6, 5.53, 7.53], [3.84, 4.95, 7.14], [5.42, 10.18, 1.77], [9.74, 3.43, 10.49], [9.53, 10.65, 10.14], [5.86, 7.36, 0.11], [0.86, 7.49, 4.76], [6.72, 2.99, 9.62], [8.7, 7.01, 2.06], [8.02, 6.03, 7.35], [6.95, 5.7, 2.9], [1.19, 1.32, 6.78], [8.8, 0.83, 10.86], [9.06, 2.44, 5.22], [0.74, 7.33, 8.61], [0.05, 1.76, 6.59], [10.09, 6.8, 10.83], [9.48, 7.56, 5.96], [6.69, 0.78, 4.07], [3.23, 1.64, 5.49], [0.95, 6.11, 9.29], [10.91, 5.75, 10.29], [9.61, 1.89, 6.37], [8.25, 7.19, 6.72], [5.17, 0.98, 4.07], [6.5, 8.85, 8.96], [2.59, 0.97, 10.35], [1.92, 6.43, 5.23], [10.23, 8.19, 10.4], [5.86, 9.38, 6.05], [10.29, 5.65, 4.47], [4.97, 1.62, 0.99], [7.75, 4.99, 8.05], [1.22, 7.48, 7.3], [2.88, 9.47, 6.12], [4.71, 3.98, 2.5], [5.04, 4.45, 1.04], [9.67, 9.44, 0.01], [9.26, 9.75, 1.29], [9.37, 5.06, 3.66], [1.91, 6.45, 6.72], [8.91, 6.41, 0.69], [2.64, 4.3, 9.61], [2.04, 5.29, 8.82], [8.36, 5.84, 2.98], [4.56, 4.24, 8.13], [8.66, 0.17, 1.38], [10.34, 6.97, 5.06], [5.48, 4.3, 5.43], [6.24, 8.04, 9.98], [3.21, 10.64, 6.73], [6.23, 3.26, 6.09], [7.86, 9.18, 3.57], [3.93, 3.83, 9.33], [10.38, 9.43, 8.32], [4.57, 1.21, 5.38], [2.49, 1.0, 6.52], [9.82, 10.61, 8.8], [4.86, 0.24, 0.8], [10.84, 4.31, 10.69], [10.82, 8.36, 9.13], [1.87, 1.81, 0.09], [0.95, 3.25, 4.1], [4.42, 5.12, 5.82], [9.54, 2.2, 0.23]], "Si": [[7.17, 10.69, 2.52], [7.26, 10.15, 5.05], [2.26, 1.98, 3.83], [4.42, 2.16, 2.67], [1.05, 8.28, 3.06], [9.89, 1.67, 1.93], [6.36, 5.72, 0.95], [6.31, 3.72, 7.87], [7.0, 7.71, 2.77], [5.11, 3.08, 10.66], [6.08, 4.27, 3.69], [1.66, 3.68, 0.11], [3.7, 10.42, 10.4], [5.06, 0.01, 6.81], [9.51, 8.58, 2.69], [5.1, 8.32, 1.55], [1.03, 4.87, 4.69], [3.72, 6.49, 4.67], [3.28, 4.83, 1.62], [3.15, 7.08, 2.37], [4.31, 10.26, 3.37], [1.2, 1.07, 1.73], [9.97, 9.29, 6.52], [4.36, 8.68, 5.22], [7.19, 8.73, 7.23], [7.27, 2.47, 4.76], [8.74, 0.72, 7.64], [1.17, 8.85, 6.0], [7.38, 1.26, 9.53], [5.68, 10.6, 9.1], [8.17, 4.26, 9.76], [2.01, 10.45, 3.13], [10.02, 3.16, 3.79]]}}, "density": {"method": "It's an input.", "g_per_cm3": 2.21}, "pressure": {"method": "The static pressure at that density, in r²SCAN+rVV10 by our DFT code.", "known_error": "It was within 1.5 GPa of VASP's in 19 films. It depends on the quench, and isn't a prediction of a deposited film's stress.", "gpa": -1.3}, "thermal_conductivity": {"method": "Calculated by the harmonic theory of Allen and Feldman, in r²SCAN+rVV10 without spin, by our plane-wave PAW DFT code. That relaxed the cell's atoms again at its volume, to 0.003 eV/Å, and found its force constants by perturbation theory, at 500 eV and the k-point (¼, ¼, ¼). They were interpolated to 4×4×4 wavevectors. The long-ranged forces of the Born charges are left out in this cell, where the filled and empty levels at that k-point, which may be a defect's, lie within 0.5 eV, and the levels there are smeared by 0.05 eV. A mode's diffusivity sums its couplings to the others by the heat flux, and we gave that sum's delta function a Gaussian's standard deviation of 1.8 meV, which is four spacings of the lower half of the modes. The modes have Bose–Einstein statistics, and the structure is frozen at every temperature. Anharmonicity, the long free paths of sound waves, any electrons' heat and a film's interfaces are left out.", "known_error": "It failed its check, and can read far too low. For 17 films of silicon nitride, silicon and carbon at room temperature, it gave a median 0.7 of the measured value, and 0.4 to 1.0 for eight in ten. It told them apart no better than one constant does. Hydrogenated silicon came out at a third of the measured value, and a bulk diamond-like carbon at under a tenth. Three carbon films read 0.8 to 1.5 at room temperature, and 0.4 to 0.9 at 100 K.", "cautions": ["Some of these results are doubtful; see the notes after them."], "at_300_k_w_per_m_k": 0.974, "along_x_y_and_z_at_300_k_w_per_m_k": [1.02, 1.04, 0.868], "by_temperature_w_per_m_k": {"100 K": 0.402, "150 K": 0.624, "200 K": 0.784, "250 K": 0.895, "300 K": 0.974, "400 K": 1.07, "500 K": 1.13, "600 K": 1.16}, "notes_on_the_results": {"cautions": ["In this cell, halving or doubling the Gaussian changes the value at 100 K by 14%."]}}, "notes_on_the_results": {"remarks": ["1 of the 6 melts ended with crystallites or stacked layers, and is left out.", "One melt gave no relaxation. The relaxation stalled."]}, "run_times": ["r²SCAN+rVV10 relaxation, perturbation theory and Allen–Feldman sums in our DFT code (100 atoms): 470 s on 16 vCPUs (AMD EPYC)."]}